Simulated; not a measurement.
{"formula": "SnS2", "space_group": "P-3m1", "property": "phonon-limited carrier mobility", "of": {"carriers": "holes"}, "method": {"name": "Iterated Boltzmann equation with all phonons and electron–phonon matrix elements in PBEsol at the structure given, dipoles and quadrupoles included, on bands that our own script fitted to HSE06's, with spin–orbit coupling in the bands but not in the permittivities", "program": "ABINIT 10.8.3, and our DFT code for HSE06's bands", "known_error": "It leaves out defects, dopants, polarons and two-phonon scattering, and our tests, in which ten mobilities came out 0.7 to 3.2 times those measured, had no carriers as slow as these. None of those ten was across layers, where GaSe's electrons got 5 to 6.5 times their measured mobility."}, "notes": ["The conductivity mass is the harmonic mean over three axes.", "Values without an axis are means over directions.", "The phonon that bends the layers is hard to interpolate, and our own script may have corrected it, which moved that phonon by 15 to 27% in two tests.", "The acoustic phonons' share is that of the resistivity's mean over directions, on the coarser mesh of wavevectors.", "The remaining notes are on the crystal's structure and ground state.", "The gap in r²SCAN+rVV10 is typically 20 to 30% too narrow, by our tests."], "structure": {"cell": {"a": 3.661, "c": 5.965}, "sites": [["Sn", "1a", 0, 0, 0], ["S", "2d", "1/3", "2/3", 0.2455]], "relaxed_in": "r²SCAN+rVV10", "starting_structure": "a calculated one from the Materials Project"}, "values": {"drift_mobility_300K_cm2_per_V_s": 6.9, "drift_mobility_by_axis_300K_cm2_per_V_s": {"a": 2.7, "c": 15}, "weighted_mobility_300K_cm2_per_V_s": 120, "diffusion_coefficient_300K_cm2_per_s": 0.18, "momentum_relaxation_time_300K_fs": 5.9, "acoustic_branches_share_of_resistance_to_nearest_5_percent": 35, "conductivity_mass_300K_in_electron_masses": 1.5, "conductivity_mass_by_axis_300K_in_electron_masses": {"a": 4.7, "c": 0.63}, "density_of_states_mass_of_all_valleys_300K_in_electron_masses": 6.8, "effective_density_of_states_300K_1e19_per_cm3": 44, "modelled_seebeck_coefficient_at_1e18_per_cm3_300K_microvolt_per_K": 660, "modelled_highest_power_factor_300K_microwatt_per_cm_K2": 8.6, "electronic_permittivity": 6.7, "static_permittivity": 13.7, "highest_phonon_energy_meV": 43}, "ground_state": {"method": "r²SCAN+rVV10", "program": "our DFT code", "energy_above_hull_meV_per_atom": 0, "magnetic_order": "none"}, "notes_on_the_results": {"notes": ["The holes lie in six valleys near k = (0.06, 0.06, 0) in the cell's reciprocal vectors. The valleys' places and number are PBEsol's.", "The permittivities are PBEsol's, with its gap widened by 1.02 eV, as much as HSE06 widens it between PBEsol's edges. 1/ε∞ − 1/ε₀, together with the polar phonons' energy, sets how strongly those of long wavelength scatter. At shorter wavelengths the scattering keeps more of PBEsol's own screening.", "The Seebeck coefficient and the power factor are from a model with these carriers alone, in which the conductivity is a power of the energy, fitted to the Boltzmann equation's solution. The power factor is the highest within the doping that the model covers, at about 3 × 10²⁰ per cm³. The model leaves out scattering by dopants, screening by their carriers, and phonon drag. In our tests on 19 samples of seven crystals, within the doping that it covers, it gave 0.3 to 1.4 times the measured Seebeck coefficients, and typically 0.8 times. It gave 1.2 to 6 times four measured power factors.", "With PBEsol's own bands (conductivity mass 1.2 mₑ) and electronic permittivity (7.9), the mobility would be about 1.3 times as high. With a third as many wavevectors for the carriers, the mobility is 16% lower, so a finer mesh would probably raise it further. That is for the mean. The coarser mesh gives 2.3 in the basal plane and 13 along c.", "The holes are scattered so strongly that they may be trapped as polarons and hop. Their mobility would then be far lower than this."]}, "run_times": {"this_property": ["ABINIT, PBEsol search for band valleys with its ground state (3 atoms, bands with spin–orbit coupling): 2.1 min on 32 vCPUs (AMD EPYC).", "ABINIT, PBEsol DFPT electron–phonon coupling with its ground state and iterative Boltzmann mobilities (3 atoms, 75-point q-mesh, k-meshes up to 20×20×22 near the band edge, bands with spin–orbit coupling): 14 min on 60 vCPUs (Intel Xeon)."]}}